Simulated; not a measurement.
{"formula": "Cs3Pr2PmSe6", "space_group": "C2/m", "property": "effective masses", "method": {"name": "r²SCAN+rVV10 without spin–orbit coupling or phonons, as the bare bands' conductivity masses, averaged over each edge's carriers at 300 K", "program": "Our DFT code and BoltzTraP2 26.3.1", "known_error": "We have no test with 4f electrons in the core, and in our tests against HSE06 with spin–orbit coupling, r²SCAN's mean masses were 8% off for the electrons of 12 semiconductors and 13% off for the holes of nine, which were mostly too light."}, "notes": ["A carrier's mass is the harmonic mean over directions.", "The distance to the next band is the least at one k-point, among the states within 0.1 eV of the edge.", "Real 4f levels, which are left out, can lie within the gap, and then take the place of a band edge.", "Spin–orbit coupling splits a degenerate valence top, and can make the holes' density-of-states mass lighter.", "Coordinates of k are in the reciprocal axes of the conventional cell.", "The remaining notes are on the crystal's structure and ground state.", "Pr and Pm are calculated as trivalent, with their 4f electrons held in the core, so those moments and levels are left out. Their PAW files are pslibrary's, regenerated with an added f projector that was set by agreement with VASP.", "The gap in r²SCAN+rVV10 is usually too narrow, but the 4f levels that are left out, above all Pr's and Tb's, can really lie inside a wide gap, and make the real one narrower still."], "values": {"electron_mass_mₑ": 0.49, "electron_masses_by_direction_mₑ": {"along a": 0.45, "along b": 0.45, "normal to the ab plane": 0.62}, "electron_density_of_states_mass_mₑ": 1.2, "effective_density_of_conduction_states_at_300_K_per_cm3": 3.4e+19, "conduction_bottom_at": "zone-boundary point k = (0, 1, 0)", "distance_to_the_next_conduction_band_eV": 0.46, "hole_mass_mₑ": 0.84, "hole_masses_by_direction_mₑ": {"along a": 0.61, "along b": 0.61, "normal to the ab plane": 3.5}, "hole_density_of_states_mass_mₑ": 1.5, "effective_density_of_valence_states_at_300_K_per_cm3": 4.8e+19, "valence_top_at": "Γ", "distance_to_the_next_valence_band_eV": 0.0}, "structure": {"cell": {"a": 7.557, "b": 13.088, "c": 8.715, "beta": 106.8}, "sites": [["Cs", "2a", 0, 0, 0], ["Cs", "4g", 0, 0.3325, 0], ["Pr", "4h", 0, 0.1666, 0.5], ["Pm", "2d", 0, 0.5, 0.5], ["Se", "4i", 0.2348, 0, 0.6932], ["Se", "8j", 0.2291, 0.3352, 0.6928]], "relaxed_in": "r²SCAN+rVV10", "starting_structure": "a calculated one from the Alexandria database"}, "ground_state": {"method": "r²SCAN+rVV10", "program": "our DFT code", "energy_above_hull_meV_per_atom": 2, "magnetic_order_without_4f_moments": "none"}, "notes_on_the_results": {"notes": ["Two bands meet at the valence top, to within 5 meV."]}, "run_times": {"this_property": ["Our DFT code, r²SCAN+rVV10 single point with band energies, 6 runs (12 atoms, 3×3×3 k-mesh): from 15 s (bands at 79 k-points) to 36 s (bands at 320 k-points) on 16 vCPUs (Intel Xeon), summing to 2.5 min.", "BoltzTraP2, band interpolation and Boltzmann transport (12 atoms, 8 bands, 647 irreducible k-points): 31 s on 4 vCPUs (Intel Xeon).", "Together these used 42 vCPU-minutes."]}}